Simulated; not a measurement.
{"formula": "Sr2MgPt2Al", "space_group": "Ibam", "property": "relaxed structure and formation energy", "method": {"name": "r²SCAN", "program": "our DFT code", "known_error": "On alloys and other crystals with few anions or none in our tests, it missed measured formation enthalpies by 0.05 eV per atom and volumes by 1.5% on average. Its competing phases and elements may have used one too. Put on one zero, their energies agreed within 0.13 meV per atom in nine of ten, but about one magnetic run in fifty ended in another state."}, "notes": ["A learned potential took the relaxation's first steps, and DFT finished it. No distortion of lower symmetry was looked for, except any that an order of spins or orbitals brings, so the crystal may be unstable against one.", "The values with spin–orbit coupling rest on a further run, with no atom moved. All the others leave it out. In our tests on six compounds, our DFT code and VASP differed by 0.01 eV per atom on average in the coupling's effect on the formation energy.", "The hull is built from a list of measured and predicted phases of these elements, in the same method. Most of those were relaxed by a learned potential and then loosely by DFT, which in a few left the potential's cell as it was.", "In our tests the cohesive energies of 22 transition metals missed by 0.4 eV per atom on average, and a compound carries its elements' errors in proportion.", "The states at the Fermi level are averaged over about 0.1 eV.", "The formation energy is relative to fcc Sr (ferromagnetic in r²SCAN, unlike the real metal; the moments lower that metal by about 8 meV per Sr atom), hcp Mg, fcc Pt and fcc Al.", "Our list of phases has no other structure of this formula, so none was compared."], "structure": {"cell": {"a": 6.148, "b": 15.091, "c": 6.22}, "sites": [["Sr", "8j", 0.2462, 0.1731, 0], ["Mg", "4a", 0, 0, 0.25], ["Pt", "8j", 0.2273, 0.4039, 0], ["Al", "4b", 0.5, 0, 0.25]], "relaxed_in": "r²SCAN", "before_relaxation": {"source": "a calculated one from the Alexandria database", "space_group": "Ibam", "cell": {"a": 6.185, "b": 15.069, "c": 6.283}, "sites": [["Sr", "8j", 0.2468, 0.1734, 0], ["Mg", "4a", 0, 0, 0.25], ["Pt", "8j", 0.2274, 0.403, 0], ["Al", "4b", 0.5, 0, 0.25]]}}, "values": {"formation_energy_eV_per_atom": -0.871, "energy_above_hull_meV_per_atom": 1, "cohesive_energy_eV_per_atom": 4.25, "band_gap_eV": 0.0, "states_at_fermi_level_per_eV_per_atom": 0.5, "unenhanced_sommerfeld_coefficient_mJ_per_K2_per_mol_of_atoms": 1.18, "density_g_per_cm3": 7.1, "volume_Å3_per_atom": 24.04, "magnetic_order": "none", "formation_energy_with_spin_orbit_eV_per_atom": -0.848, "band_gap_with_spin_orbit_eV": 0.0, "states_at_fermi_level_with_spin_orbit_per_eV_per_atom": 0.45, "dimensions_of_bonding": 3, "is_polar": false, "nearest_neighbours_Å": {"Pt–Al": 2.54, "Mg–Pt": 2.71, "Sr–Pt": 3.18}, "neighbours": {"Sr": "5 Pt at 3.18 to 3.48 Å, 2 Mg at 3.40 Å, 2 Al at 3.42 Å and 4 Sr (2 at 3.85 and 2 at 3.88 Å)", "Mg": "4 Pt at 2.71 Å, 2 Al at 3.07 Å, 2 Mg at 3.11 Å and 4 Sr at 3.40 Å [distorted cuboctahedron]", "Pt": "2 Al at 2.54 Å, 2 Mg at 2.71 Å and 5 Sr at 3.18 to 3.48 Å", "Al": "4 Pt at 2.54 Å, 2 Mg at 3.07 Å, 2 Al at 3.11 Å and 4 Sr at 3.42 Å [distorted cuboctahedron]"}, "lowest_mixture_of_other_formulas": [{"formula": "SrPtAl", "space_group": "P4/nmm", "share_of_atoms": 0.5, "formation_energy_eV_per_atom": -0.947, "structure_is_from": "Alexandria"}, {"formula": "SrMgPt", "space_group": "P4/nmm", "share_of_atoms": 0.5, "formation_energy_eV_per_atom": -0.798, "structure_is_from": "OQMD"}], "energy_above_that_mixture_meV_per_atom": 1}, "notes_on_the_results": {"notes": ["No lower state came from starting with parallel spins."]}, "run_times": {"relaxation_and_ground_state": ["The learned potential PET-MAD, first guess at the structure, which DFT may not use (12 atoms): 17 s on 4 vCPUs (AMD EPYC).", "Our DFT code, r²SCAN single point, 4 runs (12 atoms): from 15 s (120 k-points, light settings) to 29 s (120 k-points, spin-polarised, light settings) on 4 vCPUs (AMD EPYC), summing to 94 s.", "Our DFT code, r²SCAN single point (12 atoms, 320 k-points): 14 s on 16 vCPUs (Intel Xeon).", "Our DFT code, r²SCAN relaxation (12 atoms, 147 k-points, 6 steps): 17 s on 16 vCPUs (AMD EPYC).", "Our DFT code, r²SCAN single point with band energies (12 atoms, 147 k-points, bands at 169 k-points): 21 s on 16 vCPUs (AMD EPYC).", "Our DFT code, r²SCAN single point with density of states (12 atoms, 64 k-points, 512-point k-mesh for the density of states): 13 s on 16 vCPUs (AMD EPYC).", "Our DFT code, r²SCAN+SOC single point with density of states (12 atoms, 64 k-points, 512-point k-mesh for the density of states): 32 s on 16 vCPUs (AMD EPYC).", "Together these used 33 vCPU-minutes."]}}